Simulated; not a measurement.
{"formula": "GdFe4B", "space_group": "P6/mmm", "property": "Bader charges", "method": {"name": "r²SCAN, with Bader's analysis of the density", "program": "our DFT code", "known_error": "In our tests on over 100 crystals, our DFT code's and VASP's mean charges of an element differed by 0.01 e in the median, and by about 0.3 e at most, in perchlorates, where our DFT code's match a calculation with all the electrons."}, "notes": ["Sites are numbered by element in the order of the structure's list, and are given only where an element's atoms differ by 0.05 e or more.", "A Bader charge is not an oxidation state: in a salt it's usually smaller, and in an alloy it also counts how the atoms share the space.", "Our own script averages the atoms' charges, and gives any maximum of the density on a bond between two like atoms of a non-metal or metalloid to those atoms.", "Electrons between the atoms, as in an electride, count as an atom's unless the density has a maximum there.", "The remaining notes are on the crystal's structure and ground state.", "r²SCAN can give a metal moments that are too large, or that the real one lacks, and can choose the wrong order."], "caution": "The crystal's structure or ground state is in some doubt; see the notes after the results.", "values": {"mean_charges_e": {"Gd": 1.43, "Fe": -0.14, "B": -0.87}, "charges_of_unlike_sites_e": {"Fe1": -0.23, "Fe2": -0.11}, "mean_basin_volumes_Å3": {"Gd": 16.3, "Fe": 13.3, "B": 9.8}}, "structure": {"cell": {"a": 5.093, "c": 7.072}, "sites": [["Gd", "1a", 0, 0, 0], ["Gd", "1b", 0, 0, 0.5], ["Fe", "2c", "1/3", "2/3", 0], ["Fe", "6i", 0.5, 0, 0.2851], ["B", "2d", "1/3", "2/3", 0.5]], "relaxed_in": "r²SCAN", "starting_structure": "a calculated one from the Materials Project"}, "ground_state": {"method": "r²SCAN", "program": "our DFT code", "energy_above_hull_meV_per_atom": 0, "magnetic_order": "ferrimagnetic"}, "notes_on_the_results": {"notes": ["The remaining notes are on the crystal's structure and ground state.", "One compound that might be among its lowest competing phases, Gd₂Fe₇B₇ (from the Materials Project, space group Pccn, with 128 atoms in its primitive cell), went uncalculated, so the energy above the hull may be too low."]}, "run_times": {"this_property": ["Our DFT code, r²SCAN single point with Bader charges (12 atoms, 700 k-points, spin-polarised): 35 s on 16 vCPUs (AMD EPYC)."]}}